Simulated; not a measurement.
{"formula": "ZrTi2N4", "space_group": "Cmcm", "property": "Seebeck coefficient against doping and temperature", "of": {"carriers": "holes"}, "method": {"name": "Boltzmann equation at a constant relaxation time, on r²SCAN's bands with spin–orbit coupling", "program": "The DFT code and BoltzTraP2 26.3.1", "known_error": "In our tests on six undoped semimetals at 300 K, it had the wrong sign in four, and missed the measured coefficients by 9 to 177 μV/K. In later tests with the DFT code on ScAs and WSi₂, whose bands overlap by over 1 eV, it had the right signs, and missed their small coefficients by up to 7 μV/K. Our only test on a doped crystal whose bands overlap by over 0.1 eV in r²SCAN was Cu₃SbSe₄, which is really a semiconductor, and there it missed measured coefficients by up to 340 μV/K. Our checks add no k-points between the lines that a note describes, so a value can occasionally be off by several times what they show, above all where many bands cross near an edge, as in a supercell."}, "notes": ["Each mass is that of one parabolic band with as many holes and the same conductivity or Seebeck coefficient. Those are of the holes alone, and count the undoped crystal's own among them.", "The values without an axis are for grains of all orientations side by side.", "While one sign of carrier conducts, the coefficient depends on how the relaxation time changes with energy, and not on its length. The second set of values has scattering in proportion to the density of states, which in doped crystals missed measurements by more, nearly always falling short, and sometimes had the wrong sign. Among undoped semimetals it had the measured sign in CoSi, NbP, NbAs, TaAs and ScAs, but on r²SCAN's bands not in Fe₂VAl.", "Doping only moves the Fermi level in the static crystal's bands, which is crude at 10²¹ per cm³. Phonon drag and polarons are left out, and whether the crystal can be so doped or so heated isn't calculated."], "caution": "Some of these results are doubtful; see the notes after them.", "values": {"net_doping_per_cm3": [1e+18, 1e+19, 1e+20, 1e+21], "seebeck_coefficient_microvolt_per_K": {"300 K": [2, 3, 3, 14], "600 K": [4, 4, 6, 31], "900 K": [5, 5, 9, 43]}, "seebeck_coefficient_with_scattering_by_density_of_states_microvolt_per_K": {"300 K": [-6, -6, -5, -1], "600 K": [-19, -19, -16, 2], "900 K": [-29, -28, -26, -2]}, "seebeck_coefficient_by_axis_microvolt_per_K": {"a": {"300 K": [-20, -20, -19, 14], "600 K": [-35, -34, -31, 29], "900 K": [-42, -41, -36, 35]}, "b": {"300 K": [-3, -3, -2, 24], "600 K": [-2, -2, 2, 49], "900 K": [6, 6, 12, 65]}, "c": {"300 K": [20, 19, 18, 10], "600 K": [33, 33, 32, 23], "900 K": [41, 41, 41, 36]}}, "conductivity_over_relaxation_time_1e18_per_ohm_m_s": {"300 K": [33, 33, 33, 37], "600 K": [34, 34, 34, 40], "900 K": [36, 36, 36, 42]}, "conductivity_over_relaxation_time_by_axis_1e18_per_ohm_m_s": {"a": {"300 K": [30, 30, 29, 25], "600 K": [32, 32, 31, 29], "900 K": [37, 37, 35, 34]}, "b": {"300 K": [21, 21, 21, 25], "600 K": [23, 23, 22, 28], "900 K": [25, 25, 25, 31]}, "c": {"300 K": [47, 47, 49, 63], "600 K": [46, 46, 48, 62], "900 K": [46, 46, 48, 61]}}, "undoped_seebeck_coefficient_microvolt_per_K": {"300 K": 2, "600 K": 4, "900 K": 5}, "undoped_seebeck_coefficient_with_scattering_by_density_of_states_microvolt_per_K": {"300 K": -6, "600 K": -19, "900 K": -29}, "undoped_seebeck_coefficient_by_axis_microvolt_per_K": {"a": {"300 K": -20, "600 K": -35, "900 K": -42}, "b": {"300 K": -3, "600 K": -2, "900 K": 5}, "c": {"300 K": 20, "600 K": 33, "900 K": 41}}, "undoped_conductivity_over_relaxation_time_1e18_per_ohm_m_s": {"300 K": 33, "600 K": 34, "900 K": 36}, "undoped_conductivity_over_relaxation_time_by_axis_1e18_per_ohm_m_s": {"a": {"300 K": 30, "600 K": 32, "900 K": 37}, "b": {"300 K": 21, "600 K": 23, "900 K": 25}, "c": {"300 K": 47, "600 K": 46, "900 K": 46}}, "undoped_carriers_of_each_sign_per_cm3": {"300 K": 4.2e+20, "600 K": 4.5e+20, "900 K": 5.1e+20}, "fermi_level_below_the_valence_band_top_eV": {"300 K": [0.2, 0.2, 0.22, 0.36], "600 K": [0.2, 0.2, 0.21, 0.35], "900 K": [0.19, 0.19, 0.21, 0.34]}, "conductivity_mass_in_electron_masses": {"300 K": [0.88, 0.88, 0.89, 1.0], "600 K": [0.91, 0.91, 0.92, 1.0], "900 K": [0.95, 0.95, 0.96, 1.0]}, "seebeck_mass_in_electron_masses": {"300 K": [1.0, 1.0, 1.0, 1.2], "600 K": [1.1, 1.1, 1.1, 1.3], "900 K": [1.1, 1.1, 1.1, 1.3]}, "highest_power_factor_over_relaxation_time_1e10_W_per_m_K2_s": {"300 K": 0.72, "600 K": 3.7, "900 K": 7.7}, "doping_at_that_power_factor_per_cm3": {"300 K": 1e+21, "600 K": 1e+21, "900 K": 1e+21}, "seebeck_coefficient_at_that_power_factor_microvolt_per_K": {"300 K": 14, "600 K": 31, "900 K": 43}, "overlap_of_these_bands_eV": 0.47}, "structure": {"cell": {"a": 2.979, "b": 9.775, "c": 9.973}, "sites": [["Zr", "4c", 0, 0.1143, 0.25], ["Ti", "8f", 0, 0.3679, 0.0696], ["N", "4a", 0, 0, 0], ["N", "4c", 0, 0.4573, 0.25], ["N", "8f", 0, 0.2681, 0.6177]], "relaxed_in": "r²SCAN", "starting_structure": "a calculated one from the Alexandria database"}, "ground_state": {"method": "r²SCAN", "program": "dft", "energy_above_hull_meV_per_atom": 12, "magnetic_order": "none"}, "notes_on_the_results": {"notes": ["The undoped crystal's own electrons and holes change the coefficient by 10 μV/K or more up to 10²¹ per cm³ at 300 K, up to 10²¹ at 600 K and up to 10²¹ at 900 K, and the second set's often at heavier doping and lower temperature too. Those values hang on the overlap, and on giving electrons and holes the same relaxation time. r²SCAN can close a real gap. HSE06 gives these bands no gap.", "The bands have an overlap of 0.47 eV, against an overlap of 0.47 eV without spin–orbit coupling. A narrow gap or an overlap can change much with the method, and these results with it.", "Within 0.3 eV of their top, the valence bands have maxima at Γ (one valley).", "The sums count the calculated bands' states within 1.2 eV of the band edges, with BoltzTraP2's limit on the Fermi function's argument (fd._FD_XMAX) set to 60. For the second set, our script finds the mean squared velocity at each energy in bins of 0.005 meV, on up to eight randomly shifted k-meshes.", "BoltzTraP2 interpolated the bands from 1,414 k-points that symmetry leaves distinct, and misses further points near the edges by about 1 meV. The crystal's lattice planes lie up to 10.0 Å apart, so each k-point near a band edge was put on a line of 12 across the zone, at right angles to those planes. As a check, the sums were repeated with lines of half as many, and with a Fourier series that is smoother from one line to the next, and on a coarser mesh of the interpolated bands, each time with other random shifts. That changes the given tables of Seebeck coefficients and conductivities by 2% or less, with a coefficient's size taken as at least 86 μV/K and at most 500.", "If the real crystal has a gap, even HSE06 may leave it too narrow or closed, since the structure was relaxed without one, which can move the bonds that set it.", "The undoped values hang on the overlap, and the coefficient above all on the assumption that electrons and holes have the same relaxation time. At 300, 600 and 900 K the two sets disagree even in its sign, so the bands alone don't settle it.", "The highest power factor is sought among the dopings of 10¹⁷ to 10²¹ per cm³ that give the coefficient the carriers' own sign, and leave the Fermi level within 0.5 eV of the overlap. At 300, 600 and 900 K it is still rising at one of those limits. At 300, 600 and 900 K its coefficient is under 100 μV/K in size, so the carriers' own conduction of heat would leave a poor thermoelectric.", "The remaining notes are on the crystal's structure and ground state.", "The ground state's bands, in r²SCAN, touch or overlap only slightly, and that functional can close a real gap."]}, "run_times": {"this_property": ["r²SCAN+SOC single point with band energies, 4 runs (14 atoms, 450 k-points): from 46 s (bands at 68 k-points) to 2.8 min (bands at 200 k-points) on 16 vCPUs (Intel Xeon), summing to 6.2 min.", "r²SCAN+SOC single point with band energies, 4 runs (14 atoms, 450 k-points): from 48 s to 98 s (both of those: bands at 209 k-points) on 16 vCPUs (Intel Xeon), summing to 4.4 min.", "BoltzTraP2, band interpolation and Boltzmann transport, 4 runs (14 atoms, 9 bands): from 43 s to 2.0 min (both of those: 1,414 irreducible k-points) on 4 vCPUs (AMD EPYC), summing to 5.8 min.", "BoltzTraP2, band interpolation and search for valleys (14 atoms, 9 bands, 582 irreducible k-points): 21 s on 4 vCPUs (AMD EPYC).", "Together these used 3.2 vCPU-hours."]}}